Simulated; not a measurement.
{"formula": "C6H16Cl6HfN2S2", "space_group": "P2_1/c", "property": "orbital make-up of the electronic states", "method": {"name": "r²SCAN+rVV10, with Löwdin's projections of the states", "program": "our DFT code", "known_error": "In our tests on 61 crystals, our DFT code and VASP agreed within 0.05 eV on a centre and 1 point on a share nine times in ten, but another choice of orbitals often changes a share by 10 to 60% of itself, and typically moves a centre by 0.1 eV, or by 0.3 for an early metal's d and 0.7 for a metal's p."}, "notes": ["Our DFT code projects the states on free atoms' orbitals, made orthogonal by Löwdin's method, and our own script averages over energy, so counts and shares are approximate.", "A shell's centre is the mean energy of the middle 80% of its filled states, over all its element's atoms, and its marks are the means around their 10% and 90% points. Its count includes its share of the bonds, so a formally empty shell has one too.", "What a shell has below the lowest energy that is counted, as in the 2s bands of N, O and F, is left out, so its count can be short.", "Energies are from the valence-band top, and states are counted down to −12 eV. A shell may have gaps between its marks, so its centre is a mean and needn't be a level. Weight in a distant band can pull a mark far out, and the centre too.", "The shares of the highest filled and the lowest empty state are means over any states that are degenerate with them. Those within 0.3 eV can differ, since a flatter band nearby can outweigh that state.", "The rest of the states lies in shells that aren't named, such as most elements' outer s, or in no orbital, as between the atoms. Most metals' empty p shells aren't projected on, so their neighbours' counts and shares take in part of that weight.", "These states are calculated without spin–orbit coupling, which would split Hf 5d.", "The remaining notes are on the crystal's structure and ground state.", "In a crystal of molecules, the gap in r²SCAN+rVV10 was typically 35 to 45% narrower than by G₀W₀ in our tests."], "structure": {"cell": {"a": 7.713, "b": 15.336, "c": 7.737, "beta": 109.73}, "sites": [["N", "4e", 0.3525, 0.1477, 0.6728], ["H", "4e", 0.0986, 0.2083, 0.6136], ["H", "4e", 0.194, 0.2123, 0.4358], ["H", "4e", 0.1577, 0.0482, 0.59], ["H", "4e", 0.2851, 0.219, 0.1313], ["H", "4e", 0.3065, 0.0584, 0.4591], ["H", "4e", 0.2652, 0.7228, 0.4722], ["H", "4e", 0.3909, 0.0122, 0.685], ["H", "4e", 0.4162, 0.6026, 0.6307], ["Hf", "2a", 0, 0, 0], ["C", "4e", 0.226, 0.2174, 0.5838], ["C", "4e", 0.2992, 0.0603, 0.5976], ["C", "4e", 0.503, 0.1598, 0.8094], ["S", "4e", 0.4143, 0.7407, 0.1], ["Cl", "4e", 0.08, 0.6102, 0.3078], ["Cl", "4e", 0.1093, 0.6002, 0.7627], ["Cl", "4e", 0.313, 0.0588, 0.08]], "relaxed_in": "r²SCAN+rVV10", "starting_structure": "a measured one from the Crystallography Open Database"}, "values": {"filled_shells": {"N 2p": {"electrons_per_atom": 2.6, "centre_eV": -4.71, "lower_mark_eV": -7.0, "upper_mark_eV": -0.3}, "H 1s": {"electrons_per_atom": 0.6, "centre_eV": -4.76, "lower_mark_eV": -8.1, "upper_mark_eV": -2.6}, "Hf 5d": {"electrons_per_atom": 2.0, "centre_eV": -2.08, "lower_mark_eV": -2.7, "upper_mark_eV": -1.8}, "C 2p": {"electrons_per_atom": 2.9, "centre_eV": -4.6, "lower_mark_eV": -7.4, "upper_mark_eV": -2.6}, "S 3p": {"electrons_per_atom": 4.0, "centre_eV": -2.73, "lower_mark_eV": -6.4, "upper_mark_eV": -0.2}, "Cl 3p": {"electrons_per_atom": 5.5, "centre_eV": -1.21, "lower_mark_eV": -2.7, "upper_mark_eV": -0.3}}, "shares_within_0.3_eV_of_the_valence_band_top_percent": {"Cl 3p": 66, "S 3p": 19, "N 2p": 8, "C 2p": 3, "H 1s": 3, "the rest": 1}, "shares_within_0.3_eV_of_the_conduction_band_bottom_percent": {"C 2p": 48, "N 2p": 23, "S 3p": 12, "H 1s": 5, "Hf 5d": 5, "Cl 3p": 1, "the rest": 6}, "shares_of_the_highest_filled_state_percent": {"S 3p": 55, "Cl 3p": 18, "N 2p": 16, "H 1s": 6, "C 2p": 5, "the rest": 1}, "shares_of_the_lowest_empty_state_percent": {"C 2p": 42, "N 2p": 20, "Hf 5d": 13, "S 3p": 11, "H 1s": 5, "Cl 3p": 1, "the rest": 7}}, "ground_state": {"method": "r²SCAN+rVV10", "program": "our DFT code", "energy_above_hull_meV_per_atom": 133, "magnetic_order": "none"}, "notes_on_the_results": {"notes": ["The remaining notes are on the crystal's structure and ground state.", "Its volume ends 8% smaller than in the measured structure from which it began. The calculation leaves out thermal and zero-point expansion."]}, "run_times": {"this_property": ["Our DFT code, r²SCAN+rVV10 single point with density of states (66 atoms, 48 k-points, 256-point k-mesh for the density of states): 2.3 min on 16 vCPUs (AMD EPYC)."]}}